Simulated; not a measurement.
{"formula": "La3AlGe", "space_group": "C2/m", "property": "relaxed structure and formation energy", "method": {"name": "r²SCAN", "program": "dft", "known_error": "On alloys and other crystals with few anions or none in our tests, it missed measured formation enthalpies by 0.05 eV per atom and volumes by 1.5% on average. Its competing phases and elements may have used any of our builds. Put on one zero, their energies agreed within 0.13 meV per atom in nine of ten, but about one magnetic run in fifty ended in another state."}, "notes": ["A learned potential took the relaxation's first steps, and DFT finished it. No distortion of lower symmetry was looked for, except any that an order of spins or orbitals brings, so the crystal may be unstable against one.", "The hull is built from a list of measured and predicted phases of these elements, in the same method. Most of those were relaxed by a learned potential and then loosely by DFT, which in a few left the potential's cell as it was.", "The states at the Fermi level are averaged over about 0.1 eV.", "A label such as La1 counts that element's sites, in the structure's order.", "The formation energy is relative to double hcp La, fcc Al and diamond Ge."], "caution": "Some of these results are doubtful; see the notes after them.", "structure": {"cell": {"a": 16.314, "b": 4.249, "c": 8.833, "beta": 94.77}, "sites": [["La", "4i", 0.0467, 0, 0.1649], ["La", "4i", 0.2356, 0, 0.8226], ["La", "4i", 0.4077, 0, 0.4288], ["Al", "4i", 0.2119, 0, 0.4332], ["Ge", "4i", 0.3919, 0, 0.071]], "relaxed_in": "r²SCAN", "before_relaxation": {"source": "a calculated one from the Alexandria database", "space_group": "C2/m", "cell": {"a": 16.11, "b": 4.24, "c": 8.855, "beta": 94.38}, "sites": [["La", "4i", 0.0453, 0, 0.1668], ["La", "4i", 0.2365, 0, 0.8238], ["La", "4i", 0.4084, 0, 0.4227], ["Al", "4i", 0.2109, 0, 0.4331], ["Ge", "4i", 0.3933, 0, 0.0704]]}}, "values": {"formation_energy_eV_per_atom": -0.568, "energy_above_hull_meV_per_atom": 79, "cohesive_energy_eV_per_atom": 4.42, "band_gap_eV": 0.0, "states_at_fermi_level_per_eV_per_atom": 0.5, "unenhanced_sommerfeld_coefficient_mJ_per_K2_per_mol_of_atoms": 1.17, "density_g_per_cm3": 5.62, "volume_Å3_per_atom": 30.51, "magnetic_order": "ferromagnetic", "kind_of_order_is_decided_in_this_method": false, "net_moment_μB_per_formula_unit": 1.02, "dimensions_of_bonding": 3, "is_polar": false, "nearest_neighbours_Å": {"Al–Al": 2.68, "La–Ge": 3.15, "La–La": 3.17}, "neighbours": {"La1": "3 La (1 at 3.17 and 2 at 4.00 Å), 4 Ge (2 at 3.19 and 2 at 3.35 Å) and 1 Al at 3.44 Å", "La2": "3 Ge (2 at 3.17 and 1 at 3.22 Å), 3 Al (2 at 3.27 and 1 at 3.43 Å) and 4 La (2 at 3.75 and 2 at 3.78 Å)", "La3": "1 Ge at 3.15 Å, 5 La (1 at 3.17, 2 at 3.75 and 2 at 4.00 Å) and 3 Al (2 at 3.19 and 1 at 3.20 Å)", "Al": "2 Al at 2.68 Å (105° apart) and 7 La at 3.19 to 3.44 Å", "Ge": "8 La at 3.15 to 3.35 Å"}, "shortest_distances_of_other_pairs_Å": {"Ge–Ge": 3.84}, "lowest_mixture_of_other_formulas": [{"formula": "La4Ge3", "space_group": "I-43d", "share_of_atoms": 0.467, "formation_energy_eV_per_atom": -0.974, "structure_is_by_analogy": true}, {"formula": "La3Al", "space_group": "P6_3/mmc", "share_of_atoms": 0.267, "formation_energy_eV_per_atom": -0.259, "structure_is_from": "the Materials Project"}, {"formula": "LaAl", "space_group": "Cmcm", "share_of_atoms": 0.267, "formation_energy_eV_per_atom": -0.466, "structure_is_from": "the Materials Project"}], "energy_above_that_mixture_meV_per_atom": 79}, "notes_on_the_results": {"notes": ["Another structure of this formula, one from Alexandria in space group Fmmm, lies 36 meV per atom below the crystal. That structure has a formation energy of −0.604 eV per atom and 28.7 Å³ per atom, and is listed with 10 atoms in its primitive cell. On its own mesh of k-points, that structure's gap is zero in r²SCAN.", "The magnetic order is undecided, since the lowest states are too close to rank with confidence. DFT often gives a metal weak moments that the real one lacks, so this one's may not be real."]}, "run_times": {"relaxation_and_ground_state": ["The learned potential PET-MAD, first guess at the structure, which DFT may not use (10 atoms): 11 s on 4 vCPUs (Intel Xeon).", "r²SCAN single point, 2 runs (10 atoms): 20 s (108 k-points, light settings) and 39 s (36 k-points, spin-polarised) on 4 vCPUs (Intel Xeon).", "r²SCAN single point, 19 runs (spin-polarised): from 7 s (10 atoms, 160 k-points, light settings) to 88 s (20 atoms, 72 k-points, light settings) on 16 vCPUs, summing to 10 min.", "r²SCAN relaxation (10 atoms, 144 k-points, spin-polarised, 6 steps): 51 s on 16 vCPUs (Intel Xeon).", "r²SCAN single point with band energies (10 atoms, 360 k-points, bands at 233 k-points, spin-polarised): 89 s on 16 vCPUs (Intel Xeon).", "Together these used 3.4 vCPU-hours."]}}